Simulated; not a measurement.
{"formula": "Ca2AlO3Br", "space_group": "P4/nmm", "property": "effective masses", "method": {"name": "r²SCAN+rVV10 without spin–orbit coupling or phonons, as the bare bands' conductivity masses, averaged over each edge's carriers at 300 K", "program": "The DFT code and BoltzTraP2 26.3.1", "known_error": "In our tests against HSE06 with spin–orbit coupling, r²SCAN's mean masses were 8% off for the electrons of 12 semiconductors and 13% off for the holes of nine, which were mostly too light."}, "notes": ["A carrier's mass is the harmonic mean over directions.", "The distance to the next band is the least at one k-point, among the states within 0.1 eV of the edge.", "Values are capped at 50 mₑ. A heavier mass is only rough, and the interpolation's noise can make it far too light.", "The remaining notes are on the crystal's structure and ground state.", "The gap in r²SCAN+rVV10 is typically 20 to 30% too narrow, by our tests."], "values": {"electron_mass_mₑ": 0.9, "electron_masses_by_direction_mₑ": {"in the ab plane": 0.61, "along c": 41}, "electron_density_of_states_mass_mₑ": 1.2, "effective_density_of_conduction_states_at_300_K_per_cm3": 3.4e+19, "conduction_bottom_at": "Γ", "distance_to_the_next_conduction_band_eV": 0.24, "hole_mass_mₑ": 1.3, "hole_masses_by_direction_mₑ": {"in the ab plane": 0.88, "along c": "over 50"}, "hole_density_of_states_mass_mₑ": 2.9, "effective_density_of_valence_states_at_300_K_per_cm3": 1.2e+20, "valence_top_at": "M", "distance_to_the_next_valence_band_eV": 0.0}, "structure": {"origin_choice": 2, "cell": {"a": 3.68, "c": 15.003}, "sites": [["Ca", "2c", 0.25, 0.25, 0.0831], ["Ca", "2c", 0.25, 0.25, 0.3076], ["Al", "2c", 0.25, 0.25, 0.8136], ["O", "2c", 0.25, 0.25, 0.9331], ["O", "4f", 0.75, 0.25, 0.2081], ["Br", "2c", 0.25, 0.25, 0.5968]], "relaxed_in": "r²SCAN+rVV10", "starting_structure": "a calculated one, made by putting other elements into a structure from the Materials Project or the Crystallography Open Database and relaxing it with the learned potential PET-OMat"}, "ground_state": {"method": "r²SCAN+rVV10", "program": "dft", "energy_above_hull_meV_per_atom": 0, "magnetic_order": "none"}, "notes_on_the_results": {"notes": ["Holes, whose edge lies at M: 0.88 mₑ in the ab plane and over 31000 along c, with a harmonic mean of 1.32. Their density-of-states mass, with all bands and valleys, is 2.90 mₑ. Two bands meet at the edge, to within 5 meV."]}, "run_times": {"this_property": ["r²SCAN+rVV10 single point with band energies, 2 runs (14 atoms, 50 k-points): 10 s (bands at 1 k-point) and 24 s (bands at 40 k-points) on 4 vCPUs (Intel Xeon).", "r²SCAN+rVV10 single point with band energies, 4 runs (14 atoms, 50 k-points): from 8 s (bands at 95 k-points) to 29 s (bands at 320 k-points) on 16 vCPUs (Intel Xeon), summing to 72 s.", "BoltzTraP2, band interpolation and Boltzmann transport (14 atoms, 4 bands, 227 irreducible k-points): 3 s on 4 vCPUs (AMD EPYC).", "Together these used 22 vCPU-minutes."]}}